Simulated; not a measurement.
{"formula": "SrCo3P2", "space_group": "C2/m", "property": "electric field gradients and quadrupole couplings", "method": {"name": "r²SCAN", "program": "dft", "known_error": "In our tests on 74 crystals, none a known magnet or with a U, 83 quadrupole couplings lay typically 10% from the measured ones, but small ones can be far off, and in four salts with nearly degenerate d orbitals Fe's Mössbauer splittings were mostly 1.6 to 3 times too large."}, "notes": ["The gradients are for atoms at rest. Vzz is the tensor's principal value of largest size. A coupling is the size of eQVzz/h, for the isotope's tabulated quadrupole moment Q (Stone, IAEA, INDC(NDS)-0833, 2021). A site's number counts its element's sites in the structure's order.", "The gradients are those of the magnetic state, whose order, uneven filling of the orbitals or slight distortion can give a site a gradient or an asymmetry that the structure's symmetry forbids. Where it makes a site's atoms differ, the largest is given. An NQR line leaves out the hyperfine field of that order, which would split it.", "The remaining notes are on the crystal's structure and ground state.", "r²SCAN puts the magnetic metals Cr, Fe and Co too low in energy beside many of their compounds, so one that has been made can seem unstable, most of all where that element is among its competing phases.", "r²SCAN can give a metal moments that are too large, or that the real one lacks, and can choose the wrong order."], "caution": "Some of these results are doubtful; see the notes after them.", "structure": {"cell": {"a": 14.474, "b": 3.725, "c": 7.308, "beta": 113.93}, "sites": [["Sr", "4i", 0.1459, 0, 0.0585], ["Co", "4i", 0.043, 0, 0.3886], ["Co", "4i", 0.3151, 0, 0.5552], ["Co", "4i", 0.4129, 0, 0.3569], ["P", "4i", 0.1875, 0, 0.647], ["P", "4i", 0.474, 0, 0.7738]], "relaxed_in": "r²SCAN", "starting_structure": "a calculated one from the Alexandria database"}, "values": {"sites": {"Sr": {"Vzz_1e21_V_per_m2": -4.1, "asymmetry": 0.01, "isotope": "87Sr", "quadrupole_coupling_size_MHz": 30.2, "highest_NQR_line_MHz": 5.03}, "Co1": {"Vzz_1e21_V_per_m2": 1.06, "asymmetry": 0.51, "Vzz_axis": "at 76° to its shortest bond (to P)", "isotope": "59Co", "quadrupole_coupling_size_MHz": 10.8, "highest_NQR_line_MHz": 2.25}, "Co2": {"Vzz_1e21_V_per_m2": -2.84, "asymmetry": 0.04, "Vzz_axis": "towards a neighbouring P", "isotope": "59Co", "quadrupole_coupling_size_MHz": 28.9, "highest_NQR_line_MHz": 6.18}, "Co3": {"Vzz_1e21_V_per_m2": 1.96, "asymmetry": 0.86, "Vzz_axis": "along b", "isotope": "59Co", "quadrupole_coupling_size_MHz": 19.9, "highest_NQR_line_MHz": 3.92}, "P1": {"Vzz_1e21_V_per_m2": 1.41, "asymmetry": 0.83}, "P2": {"Vzz_1e21_V_per_m2": 4.52, "asymmetry": 0.05}}}, "ground_state": {"method": "r²SCAN", "program": "dft", "energy_above_hull_meV_per_atom": 100, "magnetic_order": "ferromagnetic"}, "notes_on_the_results": {"notes": ["By Löwdin's projections, Co1's d orbitals hold 7.95 electrons, and dxy + dx²−y² − (dxz + dyz)/2 − dz² is −0.01, with z along the axis of Vzz; Co2's d orbitals hold 7.98 electrons, and dxy + dx²−y² − (dxz + dyz)/2 − dz² is +0.05, with z along the axis of Vzz; Co3's d orbitals hold 7.90 electrons, and dxy + dx²−y² − (dxz + dyz)/2 − dz² is +0.07, with z along the axis of Vzz. These counts move charge from anions to cations, so they compare only between sites with like neighbours, and to about 0.03 electron. A positive imbalance makes Vzz more positive, but uneven p orbitals, which aren't counted, often outweigh it.", "At Sr, P1 and P2, a coarser mesh of k-points may change the gradient by up to a quarter, or by 0.04 × 10²¹ V/m² where it is small.", "Where the asymmetry is near 1, Vzz's sign and axis say little."]}, "run_times": {"this_property": ["r²SCAN single point with electric field gradients, 2 runs (12 atoms, spin-polarised): 79 s (525 k-points) and 2.2 min (1,120 k-points) on 16 vCPUs (Intel Xeon).", "r²SCAN single point (12 atoms, 640 k-points, spin-polarised): 69 s on 16 vCPUs (AMD EPYC).", "Together these used 74 vCPU-minutes."]}}